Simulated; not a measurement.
{"formula": "Sc4GeC2", "space_group": "Cmcm", "property": "orbital make-up of the electronic states", "method": {"name": "r²SCAN, with Löwdin's projections of the states", "program": "our DFT code", "known_error": "In our tests on 61 crystals, our DFT code and VASP agreed within 0.05 eV on a centre and 1 point on a share nine times in ten, but another choice of orbitals often changes a share by 10 to 60% of itself, and typically moves a centre by 0.1 eV, or by 0.3 for an early metal's d and 0.7 for a metal's p."}, "notes": ["Our DFT code projects the states on free atoms' orbitals, made orthogonal by Löwdin's method, and our own script averages over energy, so counts and shares are approximate.", "A shell's centre is the mean energy of the middle 80% of its filled states, over all its element's atoms, and its marks are the means around their 10% and 90% points. Its count includes its share of the bonds, so a formally empty shell has one too.", "Energies are from the Fermi level, and states are counted down to −17 eV. A shell may have gaps between its marks, so its centre is a mean and needn't be a level. Weight in a distant band can pull a mark far out, and the centre too.", "Densities of states are of both spins, and are converged to about 5%, except beside narrow peaks and in dips. Those at the Fermi level are averaged over about 0.1 eV, so beside a steep edge they take in its tail.", "The rest of the states lies in shells that aren't named, such as most elements' outer s, or in no orbital, as between the atoms. Most metals' empty p shells aren't projected on, so their neighbours' counts and shares take in part of that weight.", "The d shell of Sc is wide enough to take in part of the neighbours' states, so its weight in the filled states and at the Fermi level can be too high.", "The remaining notes are on the crystal's structure and ground state.", "r²SCAN can give a metal moments that are too large, or that the real one lacks, and can choose the wrong order."], "values": {"filled_shells": {"Sc 3d": {"electrons_per_atom": 1.7, "centre_eV": null, "lower_mark_eV": null, "upper_mark_eV": -0.5}, "Ge 4s": {"electrons_per_atom": 1.5, "centre_eV": -8.17, "lower_mark_eV": -8.9, "upper_mark_eV": -6.1}, "Ge 4p": {"electrons_per_atom": 3.3, "centre_eV": -1.9, "lower_mark_eV": -3.5, "upper_mark_eV": -0.7}, "C 2p": {"electrons_per_atom": 3.5, "centre_eV": -1.62, "lower_mark_eV": -3.0, "upper_mark_eV": -0.7}}, "states_at_the_fermi_level_per_eV_per_atom": 0.24, "mean_states_per_eV_per_atom_in_ranges_from_the_fermi_level": {"−1.5 to 0 eV": 0.87, "−0.3 to 0 eV": 0.31, "0 to 0.3 eV": 0.16, "0 to 1.5 eV": 0.38}, "shares_at_the_fermi_level_percent": {"Sc 3d": 65, "Ge 4p": 12, "C 2p": 11, "Ge 4s": 1, "the rest": 12}, "states_at_the_fermi_level_per_eV_per_atom_of_its_element": {"Sc 3d": 0.27, "Ge 4s": 0.011, "Ge 4p": 0.2, "C 2p": 0.088}}, "structure": {"cell": {"a": 3.404, "b": 11.342, "c": 11.8}, "sites": [["Sc", "4a", 0, 0, 0], ["Sc", "4c", 0, 0.425, 0.25], ["Sc", "8f", 0, 0.2617, 0.6031], ["Ge", "4c", 0, 0.1129, 0.25], ["C", "8f", 0, 0.365, 0.0603]], "relaxed_in": "r²SCAN", "starting_structure": "a calculated one from the Alexandria database"}, "ground_state": {"method": "r²SCAN", "program": "our DFT code", "energy_above_hull_meV_per_atom": 40, "magnetic_order": "ferromagnetic", "kind_of_order_is_decided_in_this_method": false}, "notes_on_the_results": {"notes": ["Part of Sc 3d lies far down, among the s bands, which pull its lower mark down to −6.8 eV, and can pull its centre too, which comes out at −1.81 eV, so neither is given as a value.", "Within 1.5 eV of the Fermi level the density of states, per eV and atom and averaged over about 0.1 eV, is highest (1.42) at −1.30 eV. It stays above half of that from −1.68 to −0.58 eV, which reaches beyond those 1.5 eV. Within 1.5 eV of the Fermi level it is lowest (0.14) at +0.30 eV."]}, "run_times": {"this_property": ["Our DFT code, r²SCAN single point with density of states, 2 runs (14 atoms, 2,400-point k-mesh for the density of states, spin-polarised): 1.8 min (363 k-points) and 2.9 min (1,280 k-points) on 16 vCPUs (AMD EPYC)."]}}